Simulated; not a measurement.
{"title": "Selective deposition: a molecule's loss from a full layer of SiMe₂(nBu)(NMe₂) [butyl(dimethylamino)dimethylsilane] on bare Ru(0001), by H₂O [water]", "notation": "A star marks what is bound to the surface. Where an atom or a bond is called the face's, it may be the layer's.", "scope": "Only a few sorts of loss were searched, and “the by-product” is whatever leaves the layer. The co-reactant has to react within the layer. Any that splits elsewhere on the metal and diffuses in is left out. No other isomer of what leaves was searched.", "series": [{"series": "Selective deposition: a molecule's loss from a layer of SiMe₂(nBu)(NMe₂) [butyl(dimethylamino)dimethylsilane] on each surface, by H₂O [water]", "what_changes": "the surface"}, {"series": "Selective deposition: a molecule's loss from a layer of each inhibitor on bare Ru(0001), by H₂O [water]", "what_changes": "the inhibitor"}, {"series": "Selective deposition: a molecule's loss from a layer of SiMe₂(nBu)(NMe₂) [butyl(dimethylamino)dimethylsilane] on bare Ru(0001), by each co-reactant", "what_changes": "the co-reactant"}], "method": {"slab": "The slab was cut from the bulk crystal, with 4 atomic layers. The lowest 2 are held at the bulk's places. Its pattern was then repeated in a wider cell. It carries a layer of SiC₈H₂₀N from SiMe₂(nBu)(NMe₂), held by C–Ru and N–Ru bonds (SiMe₂(nBu)(NMe₂) → SiC₈H₂₀N* + ½ H₂), with 3 in the cell, or 1.9 per nm². Learned potentials proposed that packing, and it's full by our own criterion. For each sort of loss up to three molecules were tried, from the half that the potential finds better held (or the nearest pairs, for a disulfide), and the easiest is given. A weaker one may go sooner, and the last ones later. For this record DFT relaxed all but the 50 held atoms of the slab's 190 (Ru₁₀₀Si₃C₂₄H₆₀N₃), in a periodic cell of 13.49 by 13.49 Å at 120° (1.57 nm²) that is 30 Å high.", "dft": "Plane-wave PAW DFT, with a cutoff of 540 eV (around which the plane waves fade out), a 2×2 mesh of k-points shifted from Γ by 0.5 and 0.5 of a step, Gaussian smearing of 0.2 eV and a dipole correction. Each gas is one molecule in a box, at the same cutoff. Structures were converged on r²SCAN+rVV10's own forces, to 0.03 eV/Å unless a doubt says otherwise, by our optimiser, in which a learned potential only chooses the next point. Each energy is then a single point with a search for lower electronic states, magnetic ones included. The values in optB88-vdW, rev-vdW-DF2 and RPBE are such single points on r²SCAN+rVV10's structures, and not those methods' own minima or saddles. RPBE has no dispersion term, so can put a state that dispersion binds, as it does a large adsorbed molecule, far too high.", "search_for_poses": "The bound state is the lowest unreacted one that the searches for reactions met, so only places near the reacting sites were tried.", "search_for_reactions": "The sorts of reaction were chosen by rule, from the molecule's groups and the face's sites. Each was searched with the potential PET-MAD (PET-MAD-S 1.6, learned from r²SCAN without spin), with D3(BJ) added, from many docked starts at a few sites of each kind, by climbing from half-made bonds and by driving them. DFT followed the likeliest paths of the likeliest sorts, going by their tops and by how firmly their products are held. A product is its own path's, and a lower one may lie at another site. A saddle has a negative curvature in DFT, and was followed down on both sides. No barrier was searched for between the gas, the bound state and a path's own start. A lower path, or another reaction altogether, may exist.", "warnings": "The optimiser's points go through the program's interface for dynamics, which can warn of a trajectory's energy whenever the search jumps to an unrelated structure. A real change of electronic state at a given structure shows against its single point, and is then listed as a doubt.", "states": "All of these are r²SCAN+rVV10's, unless a key names another method. An atom's number is its place in the cell, and a bonded neighbour is any atom within about 1.3 times the sum of the covalent radii, which at a saddle can be a mere contact. Energies count from the surface before the step, with any arriving gas far away. An imaginary wavenumber is from DFT's curvature along a direction that the optimiser's model gave, so its size is a lower limit. Where a molecule has no bound empty level, its LUMO is a state of its box. A d band's centre is taken from 10 eV below the Fermi level to 5 eV above. The dipole is the whole cell's, and is positive where its positive end is on top. Lists of vibrations hold the other atoms still, and so can give a smaller imaginary one. Positions are those of the molecule and the atoms that hold it, with the vacuum along +z."}, "known_errors": ["This method's transition states missed our check against measurements: r²SCAN+rVV10 put 18 of 19, mostly of small molecules on silicon and metals, lower against the gas than experiments do, and was off by 0.38 eV on average (76% of their mean size, or 3.7 decades in a rate at 250 °C), and rev-vdW-DF2 by 0.30 eV (59%). A second check judged r²SCAN+rVV10's mean errors by pass marks that we fixed beforehand. Its measurements are mostly of small molecules, and its desorptions mostly of weakly bound ones, near 200 K. The 55 free-energy barriers to desorption from metals were 22% off, mostly too high, which passes, but is no better than guessing one value for all (rev-vdW-DF2 was 30% off, mostly too low, and misses). Without Au and Ag r²SCAN+rVV10's error is 32%, which would miss. The 31 on bare oxides and graphite were 18% off, which passes (rev-vdW-DF2 was 29% off, and misses). The 20 prefactors of desorption were 1.5 decades off, mostly too high, which only just passes, but is no better than guessing one value for all. The 16 free-energy barriers to a first reaction on metals were 26% off, mostly too low, which misses (rev-vdW-DF2 was 26% off, mostly too low, and misses). The 14 free-energy barriers to a layer's decomposition on metals were 51% off, mostly too high, which misses, and is no better than guessing one value for all (rev-vdW-DF2 was 50% off, and misses). The worst was four times too high, in a perfect layer that left its fragments no free site, and 3 more layers gave no value. The 10 chances that a precursor reacts at a collision were 4.2 decades off, too high in 8, which misses, and is no better than guessing one value for all (rev-vdW-DF2 was 4.0 decades off, too high in 8, and misses). About half of those references are our estimates from the dose that saturates a face, whereas the calculation is for its best site. The 12 chances that H₂ or CH₄ reacts at a collision with a metal were 1.6 decades off, too high in 12, which passes (rev-vdW-DF2 was 1.0 decades off, too high in 10, and passes). The 43 full layers' densities were 27% off, which misses. On metals the outcome was right for 42 of 43 molecules that react on heating, and 18 of 27 that leave whole, which misses. Another 5 of its slowest cases hadn't ended. No rate was checked for a precursor of Mo, Ru or Hf, on a native oxide, or for any precursor on a layer.", "Outside the rates, energies are electronic ones, extrapolated to no smearing, with no zero-point, thermal or entropy terms and no spin–orbit coupling. They hold for this slab and coverage, and the slab's size wasn't varied for this case.", "The layer is one small, perfect patch, and its neighbours' rearranging adds noise to every energy. A molecule beside a gap, a step or an earlier loss may go much sooner. One that has made further bonds to the face or to its neighbours, which this layer leaves out, may go much later.", "These are calculated steps on ideal slabs, and no forecast of whether or where a film grows, even where the methods agree. A rule that we built on such steps called 22 of 50 published cases of selective deposition rightly (44%), where always saying “no selectivity” gets 25."], "doubts": ["Some of these results are doubtful; see the notes after them."], "binding": {"value": {"quantity": "adsorption energy, which is negative where it binds. With its sign turned it's the barrier to desorption, if none lies in the way of adsorption", "eV": {"r²SCAN+rVV10": -0.43, "optB88-vdW": -0.32, "rev-vdW-DF2": -0.28, "RPBE": 0.27}, "agreement": "The slab's 3 methods with dispersion agree on the sign, and span 0.15 eV, or 35% of r²SCAN+rVV10's value. RPBE, without dispersion, has the opposite sign to r²SCAN+rVV10."}, "held_by": "1 bond between its O and the face's Ru", "shortest_distances_Å": {"its O to the face's Ru": 2.38}, "states": {"the surface alone": {"bonded_neighbours_Å": {"Ru79": "9 Ru at 2.55 to 2.75"}, "bader_charges_e": {"Ru79": -0.07}, "work_function_eV": 3.06, "d_band_centres_from_the_fermi_level_eV": {"Ru79": -1.67}, "dipole_e_Å": 1.83}, "the free molecule": {"bonded_neighbours_Å": {"O191": "H192 0.96, H193 0.96", "H193": "O191 0.96"}, "bader_charges_e": {"O191": -1.13, "H193": 0.57}, "homo_lumo_gap_eV": {"r²SCAN+rVV10": 7.22}}, "the bound molecule": {"bonded_neighbours_Å": {"Ru79": "O191 2.38, 9 Ru at 2.58 to 2.75", "O191": "H192 0.97, H193 0.98, Ru79 2.38", "H193": "O191 0.98"}, "bader_charges_e": {"Ru79": 0.07, "O191": -1.17, "H193": 0.57, "sum over the atoms from the gas": -0.02}, "work_function_eV": 3.01, "dipole_e_Å": 1.87}}, "vibrations": {"method": "r²SCAN+rVV10, harmonic, with imaginary wavenumbers written as negative", "moving_atoms": "H2O", "zero_point_energy_less_the_reactants_eV": 0.07, "wavenumbers_per_cm": [3728, 3416, 1571, 533, 459, 218, 178, 170, 143]}, "positions_Å": "Ru79 10.77 12.46 12.33; O191 10.70 12.59 14.71; H192 10.21 11.78 14.93; H193 9.99 13.24 14.50"}, "reactions": [{"sort": "the group's replacement by the co-reactant", "equation": "C₈H₂₀NSi* + H₂O → SiMe₂(nBu)(NMe₂) + OH*", "reacting_bonds": {"where_the_path's_search_began": "at a Ru atom bonded to nine Ru, for the first molecule that was tried", "bonds_to_form": ["H192–C166"], "bonds_to_break": ["O191–H192"], "pairs_that_the_search_drew_together": ["O191–Ru79"], "bonds_free_to_break_or_stay": ["C166–Ru95", "C166–Ru99", "C166–Ru100", "N183–Ru94"]}, "outcome": "One saddle was found on the path.", "values": [{"quantity": "barrier, from the bound molecule to the highest saddle", "eV": {"r²SCAN+rVV10": 0.92, "optB88-vdW": 0.85, "rev-vdW-DF2": 0.9, "RPBE": 1.06}, "agreement": "The slab's 3 methods with dispersion span 0.07 eV, or 8% of r²SCAN+rVV10's value."}, {"quantity": "energy of the highest saddle, from the reactants apart", "eV": {"r²SCAN+rVV10": 0.49, "optB88-vdW": 0.53, "rev-vdW-DF2": 0.63, "RPBE": 1.33}, "agreement": "The slab's 3 methods with dispersion agree on the sign, and span 0.14 eV, or 29% of r²SCAN+rVV10's value. RPBE, without dispersion, has the same sign as r²SCAN+rVV10."}, {"quantity": "reaction energy with all the products on the surface, from the reactants apart", "eV": {"r²SCAN+rVV10": -0.19, "optB88-vdW": -0.29, "rev-vdW-DF2": -0.07, "RPBE": 0.39}, "agreement": "The slab's 3 methods with dispersion agree on the sign, and span 0.22 eV, or 116% of r²SCAN+rVV10's value. RPBE, without dispersion, has the opposite sign to r²SCAN+rVV10."}, {"quantity": "reaction energy with the by-product in the gas, from the reactants apart", "eV": {"r²SCAN+rVV10": 0.99, "optB88-vdW": 0.94, "rev-vdW-DF2": 0.85, "RPBE": -1.2}, "agreement": "The slab's 3 methods with dispersion agree on the sign, and span 0.14 eV, or 14% of r²SCAN+rVV10's value. RPBE, without dispersion, has the opposite sign to r²SCAN+rVV10."}, {"quantity": "desorption energy of the by-product, which includes the surface's relaxation afterwards, with no barrier searched for", "eV": {"r²SCAN+rVV10": 1.19, "optB88-vdW": 1.23, "rev-vdW-DF2": 0.92, "RPBE": -1.59}, "agreement": "The slab's 3 methods with dispersion agree on the sign, and span 0.31 eV, or 26% of r²SCAN+rVV10's value. RPBE, without dispersion, has the opposite sign to r²SCAN+rVV10."}], "states": [{"state": "the path's start", "is": "a minimum", "energy_eV": -0.36, "lengths_Å": {"H192–C166": 2.36, "O191–H192": 0.97, "O191–Ru79": 2.36, "C166–Ru95": 2.4, "C166–Ru99": 2.17, "C166–Ru100": 2.81, "N183–Ru94": 2.35}}, {"state": "the saddle", "is": "a saddle", "energy_eV": 0.49, "lengths_Å": {"H192–C166": 1.37, "O191–H192": 1.29, "O191–Ru79": 2.12, "C166–Ru95": 3.27, "C166–Ru99": 2.45, "C166–Ru100": 3.33, "N183–Ru94": 2.34}, "angles_deg": {"O191–H192–C166": 161, "Ru95–C166–H192": 111, "Ru99–C166–H192": 69, "Ru100–C166–H192": 68}, "imaginary_wavenumber_per_cm": 1337, "bonded_neighbours_Å": {"Ru79": "O191 2.12, 9 Ru at 2.59 to 2.73", "Ru94": "N183 2.34, 9 Ru at 2.64 to 2.76", "Ru95": "9 Ru at 2.53 to 2.76", "Ru99": "C166 2.45, 9 Ru at 2.60 to 2.75", "Ru100": "9 Ru at 2.54 to 2.73", "C166": "H168 1.10, H167 1.11, H192 1.37, Si161 1.84, Ru99 2.45", "N183": "C182 1.48, C184 1.48, Si161 1.82, Ru94 2.34", "O191": "H193 0.97, Ru79 2.12", "H192": "C166 1.37"}, "bader_charges_e": {"Ru79": 0.19, "Ru94": 0.09, "Ru95": -0.06, "Ru99": 0.07, "Ru100": -0.04, "C166": -1.16, "N183": -1.39, "O191": -1.14, "H192": 0.44}, "work_function_eV": 3.06, "dipole_e_Å": 1.82, "other_bonds_since_the_reactants": "Ru95–H167 parted"}, {"state": "the path's end", "is": "a minimum", "energy_eV": -0.19, "lengths_Å": {"H192–C166": 1.1, "O191–H192": 2.44, "O191–Ru79": 2.01, "C166–Ru95": 3.75, "C166–Ru99": 3.12, "C166–Ru100": 3.83, "N183–Ru94": 2.43}, "bonded_neighbours_Å": {"Ru79": "O191 2.01, 9 Ru at 2.60 to 2.74", "Ru94": "N183 2.43, 9 Ru at 2.66 to 2.75", "Ru95": "9 Ru at 2.55 to 2.75", "Ru99": "9 Ru at 2.56 to 2.73", "Ru100": "9 Ru at 2.54 to 2.72", "C166": "H167 1.09, H168 1.10, H192 1.10, Si161 1.85", "N183": "C182 1.48, C184 1.48, Si161 1.81, Ru94 2.43", "O191": "H193 0.96, Ru79 2.01", "H192": "C166 1.10"}, "bader_charges_e": {"Ru79": 0.26, "Ru94": 0.06, "Ru95": -0.08, "Ru99": -0.03, "Ru100": -0.06, "C166": -0.79, "N183": -1.4, "O191": -1.11, "H192": 0.02}, "work_function_eV": 3.08, "dipole_e_Å": 1.81, "other_bonds_since_the_reactants": "Ru95–H167 parted"}, {"state": "the surface after the step", "is": "a minimum", "lengths_Å": {"O191–Ru79": 2.12}, "bonded_neighbours_Å": {"Ru79": "O191 2.12, 9 Ru at 2.58 to 2.74", "Ru94": "9 Ru at 2.58 to 2.70", "Ru95": "9 Ru at 2.58 to 2.71", "Ru99": "9 Ru at 2.56 to 2.73", "Ru100": "9 Ru at 2.52 to 2.75", "O191": "H193 0.97, Ru79 2.12, Ru80 2.19"}, "bader_charges_e": {"Ru79": 0.17, "Ru94": -0.08, "Ru95": -0.09, "Ru99": -0.08, "Ru100": -0.07, "O191": -1.12}, "work_function_eV": 3.41, "dipole_e_Å": 1.53, "other_bonds_since_the_reactants": "Ru80–O191 formed"}, {"state": "the leaving gas", "is": "a molecule of SiC₈H₂₁N", "lengths_Å": {"H192–C166": 1.09}, "bonded_neighbours_Å": {"C166": "H167 1.09, H168 1.09, H192 1.09, Si161 1.87", "N183": "C182 1.44, C184 1.45, Si161 1.73", "H192": "C166 1.09"}, "bader_charges_e": {"C166": -0.73, "N183": -1.53, "H192": 0.0}, "homo_lumo_gap_eV": {"r²SCAN+rVV10": 4.68}}], "vibrations_at_its_top": {"method": "r²SCAN+rVV10, harmonic, with imaginary wavenumbers written as negative", "moving_atoms": "C8H22NOSi", "zero_point_energy_less_the_reactants_eV": -0.06, "wavenumbers_per_cm": [3750, 3098, 3094, 3087, 3083, 3075, 3054, 3031, 3018, 3014, 3010, 3009, 3008, 2989, 2983, 2970, 2965, 2913, 2872, 2821, 2793, 1512, 1503, 1491, 1490, 1486, 1482, 1465, 1459, 1449, 1443, 1438, 1422, 1399, 1398, 1388, 1372, 1325, 1312, 1311, 1281, 1261, 1247, 1228, 1211, 1194, 1160, 1117, 1094, 1075, 1063, 1059, 1022, 1009, 958, 909, 886, 872, 831, 819, 754, 749, 740, 721, 685, 682, 654, 600, 578, 469, 462, 446, 419, 389, 360, 347, 345, 322, 302, 276, 266, 259, 255, 236, 214, 206, 190, 176, 167, 166, 132, 117, 83, 78, 73, 65, 52, 37, -1338]}, "positions_Å": {"the saddle": "Ru79 4.03 0.77 12.34; Ru94 6.77 -3.92 12.41; Ru95 4.02 -3.93 12.28; Ru99 5.37 -1.58 12.37; Ru100 2.64 -1.57 12.27; Si161 6.36 -2.60 15.57; C162 5.87 -3.07 17.33; H163 4.95 -3.67 17.33; H164 6.63 -3.62 17.89; H165 5.64 -2.16 17.89; C166 4.86 -1.94 14.73; H167 4.32 -2.79 14.27; H168 4.14 -1.67 15.52; C169 7.61 0.48 19.08; C170 8.06 -0.53 18.03; C171 7.53 -0.25 16.63; C172 7.80 -1.41 15.65; H173 6.52 0.50 19.15; H174 7.94 1.49 18.83; H175 8.00 0.23 20.06; H176 7.76 -1.54 18.34; H177 9.16 -0.55 17.99; H178 8.00 0.67 16.25; H179 6.46 -0.02 16.67; H180 7.96 -1.01 14.63; H181 8.74 -1.91 15.92; C182 8.21 -4.53 15.17; N183 6.85 -4.14 14.74; C184 5.94 -5.23 15.16; H185 8.30 -4.56 16.26; H186 8.95 -3.83 14.77; H187 8.45 -5.53 14.77; H188 6.09 -5.48 16.22; H189 6.17 -6.14 14.57; H190 4.90 -4.96 14.99; O191 4.30 0.61 14.44; H192 4.68 -0.63 14.39; H193 3.41 0.58 14.81", "the surface after the step": "Ru79 4.00 0.77 12.32; Ru80 1.41 0.78 12.32; Ru94 6.74 -3.89 12.30; Ru95 4.05 -3.89 12.31; Ru99 5.40 -1.58 12.31; Ru100 2.70 -1.62 12.27; O191 2.78 0.93 14.03; H193 2.86 0.13 14.57"}}], "rates": {"about": "Rates are by transition-state theory, from each named method's energies on r²SCAN+rVV10's structures, with a value for each temperature. The spread is the range of the methods' logarithms. rev-vdW-DF2 and optB88-vdW are close kin, so their agreement shows little. Gases are ideal, with their translation, rigid rotation, symmetry number and spin. Calculated vibrations are r²SCAN+rVV10's harmonic ones, of the whole molecule and of the surface's light atoms that it engages. A small imaginary one counts as real, and any under 50 cm⁻¹ is raised to that. Every site is taken to cover 0.2 nm², to match the calculated one, to ignore its neighbours and to trap each molecule that strikes it while it's empty. Desorption follows from that by detailed balance. “At once” marks a constant over kT/h, about 10¹³ s⁻¹, where this theory fails and no spread is given. A reaction's rate is how fast an unreacted site is converted for good, if that were its only reaction. A layer's group that leaves as a molecule counts as lost only once it's in the gas. The rate includes the wait for a molecule, so it can't exceed the collisions, and methods that all reach that limit may still differ on the barrier. Tunnelling, other conformers and a weakly bound molecule's free gliding are left out, so the spread isn't the whole error. These are single steps on an ideal face, and not rates of growth.", "celsius": [150, 250, 350, 450], "gas_pressure_Pa": 10, "log10_collisions_with_a_site_per_second": [4.8, 4.7, 4.7, 4.7], "the_whole_molecule": {"vibrations": "calculated", "entropy_of_adsorption_J_per_mol_K_at_250_C_and_1_bar": -137, "desorption": {"log10_prefactor_per_second_at_250_C": 15.7, "arrhenius_activation_energy_eV_at_250_C": {"r²SCAN+rVV10": 0.34}, "log10_rate_constant_per_second": {"r²SCAN+rVV10": [11.6, 12.4, 12.9, "at once"], "rev-vdW-DF2": ["at once", "at once", "at once", "at once"], "optB88-vdW": [12.9, "at once", "at once", "at once"]}}, "log10_share_of_sites_taken_if_it_did_not_react": {"r²SCAN+rVV10": [-6.9, -7.7, -8.2, -8.6], "rev-vdW-DF2": [-8.6, -9.1, -9.4, -9.7], "optB88-vdW": [-8.1, -8.7, -9.1, -9.4], "spread": [1.7, 1.4, 1.2, 1.1]}}, "reactions": [{"equation": "C₈H₂₀NSi* + H₂O → SiMe₂(nBu)(NMe₂) + OH*", "vibrations": "calculated", "over_its_transition_state_from_the_bound_molecule": {"log10_prefactor_per_second_at_250_C": 12.8, "arrhenius_activation_energy_eV_at_250_C": {"r²SCAN+rVV10": 0.81, "rev-vdW-DF2": 0.79, "optB88-vdW": 0.74}, "log10_rate_constant_per_second": {"r²SCAN+rVV10": [3.2, 5.0, 6.3, 7.2], "rev-vdW-DF2": [3.4, 5.2, 6.4, 7.3], "optB88-vdW": [4.0, 5.7, 6.8, 7.7], "spread": [0.8, 0.7, 0.5, 0.5]}}, "log10_reverse_rate_constant_per_second": {"r²SCAN+rVV10": [5.2, 6.4, 7.3, 7.9], "rev-vdW-DF2": [5.0, 6.3, 7.1, 7.8], "optB88-vdW": [3.5, 5.1, 6.1, 6.9], "spread": [1.7, 1.3, 1.2, 1.0]}, "desorption_of_its_by_product": {"log10_prefactor_per_second_at_250_C": 19.2, "arrhenius_activation_energy_eV_at_250_C": {"r²SCAN+rVV10": 1.13, "rev-vdW-DF2": 0.87, "optB88-vdW": 1.18}, "log10_rate_constant_per_second": {"r²SCAN+rVV10": [5.7, 8.3, 10.1, 11.3], "rev-vdW-DF2": [8.9, 10.9, 12.2, 13.1], "optB88-vdW": [5.2, 7.9, 9.7, 11.0], "spread": [3.7, 3.0, 2.5, 2.1]}}, "log10_chance_that_a_colliding_molecule_reacts_before_it_leaves": {"r²SCAN+rVV10": [-8.5, -7.4, -6.6, -6.1], "rev-vdW-DF2": [-10.1, -8.7, -7.7, -7.0], "optB88-vdW": [-8.9, -7.8, -7.0, -6.4], "spread": [1.6, 1.3, 1.1, 0.9]}, "log10_rate_per_site_per_second": {"r²SCAN+rVV10": [-3.8, -2.7, -1.9, -1.4], "rev-vdW-DF2": [-5.3, -4.0, -3.1, -2.4], "optB88-vdW": [-4.2, -3.1, -2.3, -1.7], "spread": [1.5, 1.3, 1.2, 1.0]}}]}, "notes_on_the_results": {"doubts": ["The layer is crowded, in that its weakest molecule gains 0.8 eV less than a lone one in r²SCAN+rVV10. Any one molecule's loss can relieve that, so a fast loss may only thin the layer."]}, "run_times": ["r²SCAN+rVV10 relaxation, with the learned potential PET-MAD choosing the steps, 7 runs (162 to 193 atoms): 414 to 3,679 s each on 16 vCPUs (AMD EPYC, Intel Xeon).", "r²SCAN+rVV10 single point, with a search for lower electronic states, 10 runs (162 to 193 atoms): 2,099 to 10,950 s each on 16 vCPUs (AMD EPYC, Intel Xeon).", "r²SCAN+rVV10 relaxation of a molecule in the DFT code, with the learned potential PET-MAD choosing the steps, 2 runs (3 to 31 atoms): 14 to 97 s each on 8 vCPUs (AMD EPYC, Intel Xeon).", "r²SCAN+rVV10 single point of a molecule in the DFT code, with a search for lower electronic states, 2 runs (3 to 31 atoms): 15 to 141 s each on 8 vCPUs (AMD EPYC, Intel Xeon).", "search for the step's paths with the learned potential PET-MAD and D3(BJ) (193 atoms): 6,832 s on 32 vCPUs (AMD EPYC).", "r²SCAN+rVV10 search for saddles and their ends in the DFT code, with the learned potential PET-MAD choosing the steps (193 atoms): 18,660 s on 16 vCPUs (Intel Xeon).", "anneals by molecular dynamics, and relaxations with a learned potential, and not DFT (162 atoms): 55 s on one shared H100.", "rev-vdW-DF2 single point of a molecule in the DFT code, with a search for lower electronic states, 2 runs (3 to 31 atoms): 9 to 35 s each on 8 vCPUs (AMD EPYC).", "optB88-vdW single point of a molecule in the DFT code, with a search for lower electronic states, 2 runs (3 to 31 atoms): 16 to 37 s each on 8 vCPUs (AMD EPYC).", "RPBE single point of a molecule in the DFT code, with a search for lower electronic states, 2 runs (3 to 31 atoms): 6 to 21 s each on 8 vCPUs (AMD EPYC).", "rev-vdW-DF2 single point, with a search for lower electronic states (190 atoms): 3,283 s on 16 vCPUs (Intel Xeon).", "optB88-vdW single point, with a search for lower electronic states (190 atoms): 1,854 s on 16 vCPUs (Intel Xeon).", "RPBE single point, with a search for lower electronic states (190 atoms): 1,995 s on 16 vCPUs (Intel Xeon).", "rev-vdW-DF2 single points on 4 structures in the DFT code, with a search for lower electronic states (193 atoms): 11,787 s on 16 vCPUs (Intel Xeon).", "optB88-vdW single points on 4 structures in the DFT code, with a search for lower electronic states (193 atoms): 7,926 s on 16 vCPUs (Intel Xeon).", "RPBE single points on 4 structures in the DFT code, with a search for lower electronic states (193 atoms): 11,499 s on 16 vCPUs (Intel Xeon).", "r²SCAN+rVV10 force constants by finite differences in the DFT code, 14 runs (162 to 193 atoms): 860 to 17,491 s each on 16 vCPUs (AMD EPYC, Intel Xeon).", "r²SCAN+rVV10 force constants by finite differences in the DFT code, 2 runs (3 to 31 atoms): 57 to 2,554 s each on 8 vCPUs (AMD EPYC)."]}